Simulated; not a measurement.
{"formula": "Zr4MoIr3", "space_group": "I4/mmm", "property": "relaxed structure and formation energy", "method": {"name": "r²SCAN", "program": "dft", "known_error": "On alloys and other crystals with few anions or none in our tests, it missed measured formation enthalpies by 0.05 eV per atom and volumes by 1.5% on average. Its competing phases and elements may have used any of our builds. Put on one zero, their energies agreed within 0.13 meV per atom in nine of ten, but about one magnetic run in fifty ended in another state."}, "notes": ["A learned potential took the relaxation's first steps, and DFT finished it. No distortion of lower symmetry was looked for, except any that an order of spins or orbitals brings, so the crystal may be unstable against one.", "The values with spin–orbit coupling rest on a further run, with no atom moved. All the others leave it out.", "The hull is built from a list of measured and predicted phases of these elements, in the same method. Most of those were relaxed by a learned potential and then loosely by DFT, which in a few left the potential's cell as it was.", "In our tests the cohesive energies of 22 transition metals missed by 0.4 eV per atom on average, and a compound carries its elements' errors in proportion.", "The states at the Fermi level are averaged over about 0.1 eV.", "A label such as Ir1 counts that element's sites, in the structure's order.", "The formation energy is relative to ω-Zr (lower in r²SCAN than its usual form), bcc Mo and fcc Ir.", "Our list of phases has no other structure of this formula, so none was compared."], "structure": {"cell": {"a": 4.697, "c": 12.955}, "sites": [["Zr", "8g", 0, 0.5, 0.1253], ["Mo", "2a", 0, 0, 0], ["Ir", "2b", 0, 0, 0.5], ["Ir", "4e", 0, 0, 0.2498]], "relaxed_in": "r²SCAN", "before_relaxation": {"source": "a calculated one from the Alexandria database", "space_group": "I4/mmm", "cell": {"a": 4.714, "c": 13.044}, "sites": [["Zr", "8g", 0, 0.5, 0.125], ["Mo", "2a", 0, 0, 0], ["Ir", "2b", 0, 0, 0.5], ["Ir", "4e", 0, 0, 0.2492]]}}, "values": {"formation_energy_eV_per_atom": -0.768, "energy_above_hull_meV_per_atom": 9, "cohesive_energy_eV_per_atom": 6.99, "band_gap_eV": 0.0, "states_at_fermi_level_per_eV_per_atom": 0.4, "unenhanced_sommerfeld_coefficient_mJ_per_K2_per_mol_of_atoms": 0.95, "density_g_per_cm3": 12.06, "volume_Å3_per_atom": 17.86, "magnetic_order": "none", "formation_energy_with_spin_orbit_eV_per_atom": -0.761, "band_gap_with_spin_orbit_eV": 0.0, "states_at_fermi_level_with_spin_orbit_per_eV_per_atom": 0.42, "dimensions_of_bonding": 3, "is_polar": false, "nearest_neighbours_Å": {"Zr–Ir": 2.85, "Zr–Mo": 2.85}, "neighbours": {"Zr": "6 Ir at 2.85 Å, 2 Mo at 2.85 Å and 6 Zr (1 at 3.23, 1 at 3.25 and 4 at 3.32 Å)", "Mo": "8 Zr at 2.85 Å and 6 Ir (2 at 3.24 and 4 at 3.32 Å)", "Ir1": "8 Zr at 2.85 Å, 2 Ir at 3.24 Å and 4 Mo at 3.32 Å", "Ir2": "8 Zr at 2.85 Å, 1 Mo at 3.24 Å and 5 Ir (1 at 3.24 and 4 at 3.32 Å)"}, "lowest_mixture_of_other_formulas": [{"formula": "ZrIr", "space_group": "Cmcm", "share_of_atoms": 0.562, "formation_energy_eV_per_atom": -0.972, "structure_is_from": "the Materials Project"}, {"formula": "Zr5Ir3", "space_group": "P6_122", "share_of_atoms": 0.25, "formation_energy_eV_per_atom": -0.825, "structure_is_from": "the Materials Project"}, {"formula": "ZrMo2", "space_group": "Fd-3m", "share_of_atoms": 0.188, "formation_energy_eV_per_atom": -0.13, "structure_is_from": "the Materials Project"}], "energy_above_that_mixture_meV_per_atom": 9}, "notes_on_the_results": {"notes": ["No lower state came from starting with parallel or opposed spins."]}, "run_times": {"relaxation_and_ground_state": ["The learned potential PET-MAD, first guess at the structure, which DFT may not use (8 atoms): 17 s on 4 vCPUs (AMD EPYC).", "r²SCAN single point, 10 runs: from 7 s (8 atoms, 243 k-points, light settings) to 31 s (16 atoms, 128 k-points, spin-polarised, light settings) on 4 vCPUs (AMD EPYC), summing to 2.4 min.", "r²SCAN single point, 2 runs (16 atoms, 128 k-points, spin-polarised, light settings): 11 to 13 s each on 16 vCPUs (AMD EPYC).", "r²SCAN relaxation (8 atoms, 256 k-points, 5 steps): 14 s on 4 vCPUs (AMD EPYC).", "r²SCAN relaxation (8 atoms, 800 k-points, 3 steps): 9 s on 16 vCPUs (AMD EPYC).", "r²SCAN single point with band energies (8 atoms, 288 k-points, bands at 153 k-points): 15 s on 4 vCPUs (AMD EPYC).", "r²SCAN single point with density of states (8 atoms, 147 k-points, 1,176-point k-mesh for the density of states): 13 s on 4 vCPUs (AMD EPYC).", "r²SCAN+SOC single point with density of states (8 atoms, 147 k-points, 1,176-point k-mesh for the density of states): 17 s on 16 vCPUs (AMD EPYC).", "Together these used 27 vCPU-minutes."]}}